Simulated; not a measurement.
{"formula": "CeVO4", "space_group": "I4_1/amd", "property": "altermagnetism and spin splitting", "method": {"name": "r²SCAN+U (U = 1 eV on Ce and 1 eV on V)", "program": "dft", "known_error": "Its classing of a given order agreed with a second analysis for all 137 antiferromagnets in our tests, so it is as sure as the calculated order and structure."}, "notes": ["These values belong to the calculated collinear order, which may well not be the real one, and another order would have others.", "The remaining notes are on the crystal's structure and ground state.", "In our tests on UO₂, CeO₂ and CeF₃, the gap in r²SCAN+U was about 1 to 3 eV too narrow (against the measured gaps in Chen and Kaltsoyannis, J. Phys. Chem. C 126, 11426, 2022; Lukens et al., Chemical Science, 2023; and Itoh et al., Journal of Luminescence, 2009).", "r²SCAN+U can choose the wrong magnetic order, or give one to a crystal that really has none."], "caution": "The crystal's structure or ground state is in some doubt; see the notes after the results.", "structure": {"origin_choice": 2, "cell": {"a": 7.409, "c": 6.483}, "sites": [["Ce", "4a", 0, 0.75, 0.125], ["V", "4b", 0, 0.25, 0.375], ["O", "16h", 0, 0.0718, 0.2065]], "relaxed_in": "r²SCAN+U (U = 1 eV on Ce and 1 eV on V)", "starting_structure": "a measured one from the Crystallography Open Database"}, "values": {"is_altermagnet": false, "largest_spin_moment_within_a_sphere_μB": 0.91}, "ground_state": {"method": "r²SCAN+U", "program": "dft", "energy_above_hull_meV_per_atom": 0, "magnetic_order": "antiferromagnetic", "kind_of_order_is_decided_in_this_method": false}, "notes_on_the_results": {"notes": ["In the calculated order, spins are opposed in all of the Ce–Ce pairs at 4.04 Å. The real crystal's pattern can be another.", "It isn't an altermagnet, since an inversion takes one spin's atoms to the other's, which makes the two spins' bands the same at every k-point. None of the orders that were searched is one.", "The remaining notes are on the crystal's structure and ground state.", "The magnetic order is undecided, since the lowest states are too close to rank with confidence.", "The gap depends on the order: in r²SCAN+U and on the same k-points, another state, with a net moment of 1.0 μB per formula unit, has a gap that is 0.06 eV narrower."]}}